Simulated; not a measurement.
{"formula": "Ni3Pt", "space_group": "Imm2", "property": "orbital make-up of the electronic states", "method": {"name": "r²SCAN, with Löwdin's projections of the states", "program": "our DFT code", "known_error": "In our tests on 61 crystals, our DFT code and VASP agreed within 0.05 eV on a centre and 1 point on a share nine times in ten, but another choice of orbitals often changes a share by 10 to 60% of itself, and typically moves a centre by 0.1 eV, or by 0.3 for an early metal's d and 0.7 for a metal's p."}, "notes": ["Our DFT code projects the states on free atoms' orbitals, made orthogonal by Löwdin's method, and our own script averages over energy, so counts and shares are approximate.", "A shell's centre is the mean energy of the middle 80% of its filled states, over all its element's atoms, and its marks are the means around their 10% and 90% points. Its count includes its share of the bonds, so a formally empty shell has one too.", "Energies are from the Fermi level, and states are counted down to −12 eV. A shell may have gaps between its marks, so its centre is a mean and needn't be a level. Weight in a distant band can pull a mark far out, and the centre too.", "Densities of states are of both spins, and are converged to about 5%, except beside narrow peaks and in dips. Those at the Fermi level are averaged over about 0.1 eV, so beside a steep edge they take in its tail.", "The rest of the states lies in shells that aren't named, such as most elements' outer s, or in no orbital, as between the atoms. Most metals' empty p shells aren't projected on, so their neighbours' counts and shares take in part of that weight.", "These states are calculated without spin–orbit coupling, which would split Pt 5d.", "The remaining notes are on the crystal's structure and ground state.", "r²SCAN can give a metal moments that are too large, or that the real one lacks, and can choose the wrong order."], "structure": {"cell": {"a": 2.629, "b": 8.329, "c": 4.389}, "sites": [["Ni", "2a", 0, 0, 0], ["Ni", "4d", 0, 0.2542, 0.341], ["Pt", "2b", 0, 0.5, 0.9959]], "relaxed_in": "r²SCAN", "starting_structure": "a calculated one from the Alexandria database"}, "values": {"filled_shells": {"Ni 3d": {"electrons_per_atom": 8.8, "centre_eV": -2.16, "lower_mark_eV": -4.3, "upper_mark_eV": -0.6}, "Pt 5d": {"electrons_per_atom": 9.0, "centre_eV": -4.17, "lower_mark_eV": -6.2, "upper_mark_eV": -1.1}}, "states_at_the_fermi_level_per_eV_per_atom": 1.0, "mean_states_per_eV_per_atom_in_ranges_from_the_fermi_level": {"−1.5 to 0 eV": 1.75, "−0.3 to 0 eV": 1.26, "0 to 0.3 eV": 1.15, "0 to 1.5 eV": 0.67}, "shares_at_the_fermi_level_percent": {"Ni 3d": 78, "Pt 5d": 13, "the rest": 9}, "states_at_the_fermi_level_per_eV_per_atom_of_its_element": {"Ni 3d": 1.04, "Pt 5d": 0.5}}, "ground_state": {"method": "r²SCAN", "program": "our DFT code", "energy_above_hull_meV_per_atom": 74, "magnetic_order": "ferromagnetic"}, "notes_on_the_results": {"notes": ["Within 1.5 eV of the Fermi level the density of states, per eV and atom and averaged over about 0.1 eV, is highest (2.57) at −1.25 eV. Within 1.5 eV of the Fermi level it is lowest (0.27) at the upper end of that range.", "The remaining notes are on the crystal's structure and ground state.", "The crystal lies 74 meV per atom above another structure of this formula, one from the Materials Project in space group Pm-3m."]}, "run_times": {"this_property": ["Our DFT code, r²SCAN single point with density of states (4 atoms, 14×14×14 k-mesh, 26×26×26 k-mesh for the density of states, spin-polarised): 2.7 min on 16 vCPUs (AMD EPYC)."]}}